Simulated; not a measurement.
{"formula": "AlCrV2O6", "space_group": "R3", "property": "magnetocrystalline anisotropy and orbital moments", "method": {"name": "r²SCAN with spin–orbit coupling, in the projected form, by second variation, without the spins' canting", "program": "dft", "known_error": "Our tests hardly cover such a crystal, and so don't give its error. r²SCAN has no unique form for spins that can tilt. On 60 random magnets with small cells, in the DFT code but with older PAW data and coarser k-meshes, the spin–orbit part in its multicollinear form, which we trust less, differed from the projected form's by a median of 21%, and had the other sign for 6."}, "notes": ["In the calculated order, spins are opposed in all of the Cr–V1 pairs at 2.73 Å and in all of the Cr–V2 pairs at 2.90 Å. An element's sites are numbered as they come in the structure. The real crystal's pattern can be another.", "The anisotropy is for 0 K, and includes the dipolar energy. We haven't tested the orbital moments against measurements.", "The remaining notes are on the crystal's structure and ground state.", "In our tests on oxides, the gap in r²SCAN with a U missed measured ones by 0.5 eV on average, and was about as often too wide as too narrow.", "r²SCAN+U can choose the wrong magnetic order, or give one to a crystal that really has none."], "caution": "Some of these results are doubtful; see the notes after them.", "structure": {"cell": {"a": 4.967, "c": 13.514}, "sites": [["Al", "3a", 0, 0, 0], ["Cr", "3a", 0, 0, 0.4971], ["V", "3a", 0, 0, 0.2954], ["V", "3a", 0, 0, 0.7969], ["O", "9b", 0.0333, 0.6871, 0.0651], ["O", "9b", 0.0413, 0.3627, 0.5688]], "relaxed_in": "r²SCAN+U (U = 1 eV on Cr and 1 eV on V)", "starting_structure": "a calculated one from the Alexandria database"}, "values": {"anisotropy_constant_MJ_per_m3": -0.35, "anisotropy_energy_meV_per_magnetic_atom": -0.069, "easy_plane_at_right_angles_to": "c", "direction_is_clear_of_the_known_error": null, "spin_magnetisation_T": 0.12, "orbital_moments_μB": {"spins along c": {"Cr": -0.023, "V1": -0.022, "V2": -0.023}, "spins along a": {"Cr": -0.022, "V1": -0.035, "V2": -0.033}}}, "ground_state": {"method": "r²SCAN+U", "program": "dft", "energy_above_hull_meV_per_atom": 27, "magnetic_order": "ferrimagnetic"}, "notes_on_the_results": {"notes": ["These values may be far off, even in sign, since it is an insulator whose V has 2 of one spin's d orbitals, and none of the other's, over 80% full.", "Spin–orbit coupling is added to the collinear state by second variation. In r²SCAN the spin moments within atomic spheres are Cr −2.29, V1 1.48, V2 1.51 μB. This calculation leaves out the U, so its moments and gap differ from the ground state's. The magnetic atoms are taken to be those of Cr, V1 and V2. Without spin–orbit coupling, and on a rough k-mesh, the gap is about 0.4 eV.", "The spins come out lying in the plane at right angles to c. Along c they cost 0.069 meV per magnetic atom more, so K = −0.346 MJ/m³, to within about 0.002 from the k-points and their smearing. In our tests on insulators semilocal functionals have missed by as much as this K, so which direction is easiest is in some doubt.", "In meV per magnetic atom, the energy along a less that along c is made of −0.070 from spin–orbit coupling in second variation and +0.001 from the dipolar fields between the atoms (without a sample's shape). Half the change in each element's spin–orbit energy is Al +0.000, Cr +0.003, V −0.070, O −0.003. That splits what two elements cause together equally between them, and would add up to the first part if second order were exact.", "Orbital moments are means over a site's atoms, projected on orthogonalised (Löwdin) atomic orbitals, in second variation, and positive where parallel to the atom's spin.", "The anisotropy field 2|K|/M would be 7.2 T, but no field, magnetic hardness or energy product is given as a value where μ₀M is under 0.2 T.", "The dipolar part is summed over the spin density of the run without spin–orbit coupling. It leaves out each atom's field on itself, taking an atom to be all the points that lie nearest to it. With touching spheres as the atoms, it would be −0.001 meV per magnetic atom, in place of +0.001.", "In its projected form, r²SCAN sees the spin density only along the direction that is being tested, so a tilt of the spins away from that direction has no exchange field. Symmetry lets the spins cant when they lie along some of these directions. The projected form leaves out the energy of that canting, which can exceed the whole anisotropy, and reverse its sign. Second variation in the multicollinear form, which includes canting but can also give an ion a false anisotropy, above all one of spin ½, would make the whole energy along a less that along c −0.019 meV per magnetic atom, in place of −0.069.", "The finest k-mesh has 1,568 points, with a smearing of 0.05 eV. The directions are compared by their free energies at that smearing. The PAW data and the cutoff, of 594 eV, are the defaults of the DFT code."]}, "run_times": {"this_property": ["r²SCAN single point, 2 runs (10 atoms, spin-polarised): 23 s (98 k-points) and 26 s (196 k-points) on 4 vCPUs (Intel Xeon).", "NumPy and SciPy, dipolar sum over the spin density: 9 s on 4 vCPUs (Intel Xeon).", "r²SCAN single point with force-theorem magnetic anisotropy, continued from the converged state, 2 runs (10 atoms, 196 k-points, 1,568-point k-mesh for the non-self-consistent bands, spin-polarised): 3.8 to 4.5 min each on 4 vCPUs (Intel Xeon).", "Together these used 37 vCPU-minutes."]}}